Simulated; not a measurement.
{"formula": "NbO(AsO4)", "space_group": "P4/n", "property": "Seebeck coefficient against doping and temperature", "of": {"carriers": "holes"}, "method": {"name": "Boltzmann equation at a constant relaxation time, on HSE06's bands with spin–orbit coupling, as our own script fitted them to its levels and r²SCAN's", "program": "The DFT code and BoltzTraP2 26.3.1", "known_error": "In our only tests with gaps over 1 eV in r²SCAN, on three oxides and TiCoSb, whose gaps reach 2.2 eV, it fell short of all 14 measured coefficients, typically by a third."}, "notes": ["BoltzTraP2 interpolated the bands from 165 k-points that symmetry leaves distinct, and misses further points near the edges by about 1 meV.", "Each mass is that of one parabolic band with as many holes and the same conductivity or Seebeck coefficient.", "The values without an axis are for grains of all orientations side by side.", "While one sign of carrier conducts, the coefficient depends on how the relaxation time changes with energy, and not on its length. The second set of values has scattering in proportion to the density of states, which in doped crystals missed measurements by more, nearly always falling short, and sometimes had the wrong sign.", "Doping only moves the Fermi level in the static crystal's bands, which is crude at 10²¹ per cm³. Phonon drag and polarons are left out, and whether the crystal can be so doped or so heated isn't calculated.", "The remaining notes are on the crystal's structure and ground state.", "In a wide-gap oxide of Ti, V, Nb, Ta, Mo or W, the gap in r²SCAN is typically 0 to 15% below the measured edge of absorption, by our tests."], "caution": "Some of these results are doubtful; see the notes after them.", "structure": {"origin_choice": 2, "cell": {"a": 6.569, "c": 4.083}, "sites": [["Nb", "2c", 0.25, 0.25, 0.2932], ["As", "2a", 0.25, 0.75, 0], ["O", "2c", 0.25, 0.25, 0.7257], ["O", "8g", 0.0464, 0.6974, 0.7675]], "relaxed_in": "r²SCAN", "starting_structure": "a calculated one, made by putting other elements into a structure from the Materials Project or the Crystallography Open Database and relaxing it with the learned potential PET-OMat"}, "values": {"net_doping_per_cm3": [1e+18, 1e+19, 1e+20, 1e+21], "seebeck_coefficient_microvolt_per_K": {"300 K": [760, 561, 364, 171], "600 K": [825, 627, 429, 232], "900 K": [860, 661, 463, 265]}, "seebeck_coefficient_with_scattering_by_density_of_states_microvolt_per_K": {"300 K": [725, 527, 331, 151], "600 K": [803, 605, 407, 212], "900 K": [839, 641, 442, 245]}, "seebeck_coefficient_by_axis_microvolt_per_K": {"a": {"300 K": [745, 547, 349, 157], "600 K": [808, 610, 412, 215], "900 K": [842, 644, 445, 247]}, "c": {"300 K": [770, 572, 374, 181], "600 K": [836, 637, 439, 241], "900 K": [869, 671, 472, 274]}}, "conductivity_over_relaxation_time_1e18_per_ohm_m_s": {"300 K": [0.0096, 0.096, 0.96, 9.3], "600 K": [0.0086, 0.086, 0.86, 8.4], "900 K": [0.0077, 0.077, 0.77, 7.5]}, "conductivity_over_relaxation_time_by_axis_1e18_per_ohm_m_s": {"a": {"300 K": [0.0061, 0.061, 0.61, 5.6], "600 K": [0.0048, 0.048, 0.48, 4.6], "900 K": [0.004, 0.04, 0.4, 3.8]}, "c": {"300 K": [0.017, 0.17, 1.7, 17], "600 K": [0.016, 0.16, 1.6, 16], "900 K": [0.015, 0.15, 1.5, 15]}}, "fermi_level_below_the_valence_band_top_eV": {"300 K": [-0.17, -0.11, -0.05, 0.03], "600 K": [-0.38, -0.27, -0.15, -0.02], "900 K": [-0.62, -0.44, -0.26, -0.07]}, "conductivity_mass_in_electron_masses": {"300 K": [2.9, 2.9, 2.9, 3.0], "600 K": [3.3, 3.3, 3.3, 3.4], "900 K": [3.7, 3.7, 3.7, 3.8]}, "seebeck_mass_in_electron_masses": {"300 K": [7.9, 7.9, 7.8, 7.4], "600 K": [6.5, 6.5, 6.5, 6.3], "900 K": [5.7, 5.7, 5.7, 5.5]}, "highest_power_factor_over_relaxation_time_1e10_W_per_m_K2_s": {"300 K": 27, "600 K": 45, "900 K": 53}, "doping_at_that_power_factor_per_cm3": {"300 K": 1e+21, "600 K": 1e+21, "900 K": 1e+21}, "seebeck_coefficient_at_that_power_factor_microvolt_per_K": {"300 K": 171, "600 K": 232, "900 K": 265}, "gap_of_these_bands_eV": 4.84}, "ground_state": {"method": "r²SCAN", "program": "dft", "energy_above_hull_meV_per_atom": 0, "magnetic_order": "none"}, "notes_on_the_results": {"notes": ["The bands are r²SCAN's, corrected by a fit to HSE06's own levels at 39 k-points. Near the edges the fit misses a point that is left out of it by about 3 meV, on average.", "The bands have a gap of 4.84 eV, against a gap of 3.66 eV in r²SCAN with spin–orbit coupling.", "Within 0.3 eV of their top, the valence bands have maxima at R (2 valleys, shared by 2 bands) and at Z (one valley, shared by 2 bands, 0.05 eV lower). Valleys with a barrier of under 15 meV between them count as one.", "The highest power factor is sought among the dopings of 10¹⁷ to 10²¹ per cm³ that give the coefficient the carriers' own sign, and leave the Fermi level within 0.5 eV of the gap. At 300, 600 and 900 K it is still rising at one of those limits."]}, "run_times": {"this_property": ["r²SCAN+SOC single point with band energies, 6 runs (14 atoms, 48 k-points): from 7 s (bands at 9 k-points) to 17 s (bands at 63 k-points) on 16 vCPUs (AMD EPYC), summing to 69 s.", "Gaussian-process model of a hybrid's correction to the bands, 3 runs: 1 to 2 s each on 4 vCPUs (AMD EPYC), summing to 5 s.", "HSE06+SOC single point with band energies, 2 runs (14 atoms, 36 k-points, light settings): 69 s (bands at 12 k-points) and 77 s (bands at 18 k-points) on 16 vCPUs (AMD EPYC).", "BoltzTraP2, band interpolation and Boltzmann transport (14 atoms, 17 bands, 165 irreducible k-points): 6 s on 4 vCPUs (AMD EPYC).", "BoltzTraP2, band interpolation and search for valleys (14 atoms, 17 bands, 165 irreducible k-points): 2 s on 4 vCPUs (AMD EPYC).", "Together these used 58 vCPU-minutes."]}}